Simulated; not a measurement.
{"property": "core-level binding energies and their shifts (XPS)", "surface": "bare Pt(111)", "species": "SiHMe3 (trimethylsilane), after a reaction on the surface. It is split into C3H9Si (bonded to the surface's Pt) and H (bonded to the surface's Pt). Within the adsorbate 1 Si–H bond opened.", "structure_from": "r²SCAN+rVV10 in our DFT code relaxed it, after a search with a learned potential. That search was for the whole adsorbate and met this product on the way, so other products may lie lower, and the barrier to it wasn't calculated. In that functional it lies at -2.29 eV from the clean slab and the free adsorbate.", "series": ["Core levels of the products of the adsorption of trimethylsilyl compounds, Me3SiX, on bare Pt(111), changing the group X", "Core levels of the products of the adsorption of the methylsilanes on bare Pt(111), changing the number of methyl groups", "Core levels of the products of the adsorption of SiHMe3 on the close-packed faces of bare metals, changing the metal"], "slab": "The slab was cut from the bulk crystal, with 4 atomic layers. The lowest 2 are held at the bulk's places. Here its cell has 64 Pt, Si, 10 H and 3 C in all, on 1.07 nm², which makes 0.94 of the added species per nm².", "definition": "A binding energy is the energy that takes one electron out of that atom's core shell, with the other electrons relaxed and the nuclei held, as in the main line of an X-ray photoelectron spectrum (XPS). It counts from the Fermi level. For a shift from a gas, the clean face's work function is added. A shift is this line less the other, so that a positive one is a higher binding energy. Its initial-state part is the change in the depth of the shell's Kohn–Sham level without a hole, and its final-state part is the rest, which is negative where the hole is better screened. Satellites, multiplets and vibrations are left out.", "method": "Plane-wave PAW DFT in VASP 6.6.1, in r²SCAN, RPBE and PBEsol, all on that one structure, with a cutoff of 450 eV, real-space projectors, Gaussian smearing of 0.15 eV, a Γ-centred 3×3 mesh, and the Coulomb kernel cut off across the vacuum. The PAW files are Pt, Si_GW, H and C. Each energy is the difference of two self-consistent total energies, with and without the hole (ΔSCF). The hole is spherical and has no spin, and the rest of the core is frozen. The runs have no spin. The electron goes to the Fermi level. Our own classical correction, for a charge and its mirror image with the calculated dipole, takes out the repulsion of the hole's periodic images. Charges are Bader's, from critic2, and count the hole's own. They're only a rough guide to a shift, since a hole makes its atom's basin swell, and the border between two atoms of one element moves easily. So a species' gain of Bader electrons overstates what the hole draws from the slab, most of all where its atom is bonded to the surface. A bond here is a distance within about 0.4 Å of the sum of two covalent radii. For H that is 0.3 Å, so a line's fragment may be named without an H that bridges to the surface.", "scale": "The calculation gives only differences, so each functional is made to match one measured line of each element, which no shift depends on: Si 2p3/2 at 107.1 eV in SiH4 gas (our estimate from the 107.3 eV that Ozaki et al., 2016 give for Si 2p, which we take for the doublet's centre); C 1s at 290.84 eV in CH4 gas (as given by Wang and Chong, 2025); Pt 4f7/2 at 71.07 eV from the Fermi level in platinum (as given by NIST Technical Note 1289).", "known_errors": "Our lab check was on faces of metals, clean and with atoms or small molecules. r²SCAN missed 19 measured shifts of the substrate's own top atoms by 0.07 eV on average, or 20% of their mean size (RPBE by 0.06 eV and PBEsol by 0.06 eV), and by 0.1 at most, and had the right sign in 15 of the 15 of 0.2 eV or more. It missed 34 binding energies by 0.20 eV on average, or 0.05% (RPBE by 0.26 eV and PBEsol by 0.27 eV), and by 0.7 at most. In a change of those from one species or surface to another it missed by 0.29 eV, or 23% of the changes' mean size. That met our own marks. It had no case like this one, with such a species on this sort of substrate, so these values' errors may be larger. On the molecules by which we chose the PAW files, r²SCAN's shifts differed on average from those of all-electron PySCF, whose whole core relaxes, by 0.18 eV for Si (7%; 6 molecules; 0.11 eV in the final-state part alone), 0.05 eV for C (1%; 10 molecules; 0.03 eV in the final-state part alone) and 0.03 eV for Pt (2%; 3 molecules; 0.05 eV in the final-state part alone). In tests on Al, Cu or Ru, a line moved by 0.02 eV on average and 0.07 at most with the holes twice as far apart, at the same coverage (6 holes, in PBEsol); by 0.01 eV on average and 0.02 at most with a finer k-mesh (6 holes, in PBEsol); by 0.04 eV on average and 0.14 at most with a cutoff of 600 eV and exact projectors (6 holes, in r²SCAN). At the top of a tall species the holes' distance moved one by 0.11 eV. No thicker slab of a metal was tested. No shift of a surface species from a free molecule was checked against measurements, and such a one also has the error of the face's vacuum level. The lines are for this coverage, and include the field of the species in the other cells. In three PBEsol tests outside metals, a quarter of the coverage moved a line by 0.14 to 0.37 eV, or 14 to 27% of the species' change to the vacuum level. A line also depends on its structure: bonds 0.02 Å shorter moved one molecule's Hf 4f by 0.22 eV.", "substrate": {"about": "Its own lines are of a hole in a supercell of 64 atoms of the bulk crystal, at the slab's calculated lattice. The scales' crystals have lattices of their own, so even a pure metal's line can differ a little from the one that sets its scale.", "binding_energy_eV": {"Pt 4f7/2": {"r²SCAN": 71.06, "RPBE": 71.06, "PBEsol": 71.06}}, "clean_face's_work_function_eV": {"r²SCAN": 5.79, "RPBE": 5.53, "PBEsol": 5.84}, "work_function_with_the_species_in_r²SCAN_eV": 5.14}, "lines": [{"line": "Si 2p3/2", "atom": "Si1", "which_is": "Si in C3H9Si, bonded to 3 C, and to Pt of the surface", "atoms_like_it_with_itself": 1, "bond_lengths_ang": {"C": [1.87, 1.87, 1.87], "surface Pt": [2.37]}, "height_over_the_clean_face's_outermost_heavy_atom_ang": 2.6, "binding_energy_eV": {"r²SCAN": 99.12, "RPBE": 99.19, "PBEsol": 99.17}, "shifts": [{"from": "free SiHMe3's Si bonded to H and 3 C", "eV": {"r²SCAN": -1.06, "RPBE": -1.2, "PBEsol": -0.99}, "initial-state_part_in_r²SCAN_eV": 1.48, "final-state_part_in_r²SCAN_eV": -2.54}], "in_r²SCAN": {"bader_charge_without_and_with_the_hole_e": [2.63, 1.55], "species'_gain_of_bader_electrons_with_the_hole": 0.99, "correction_for_the_hole's_images_already_included_eV": -0.05}}, {"line": "C 1s", "atom": "C2", "which_is": "C in C3H9Si, bonded to 3 H and Si", "atoms_like_it_with_itself": 3, "bond_lengths_ang": {"H": [1.09, 1.09, 1.1], "Si": [1.87]}, "height_over_the_clean_face's_outermost_heavy_atom_ang": 3.3, "binding_energy_eV": {"r²SCAN": 282.98, "RPBE": 283.08, "PBEsol": 282.98}, "shifts": [{"from": "free SiHMe3's C bonded to 3 H and Si", "eV": {"r²SCAN": -1.16, "RPBE": -1.29, "PBEsol": -1.16}, "initial-state_part_in_r²SCAN_eV": 0.88, "final-state_part_in_r²SCAN_eV": -2.04}], "in_r²SCAN": {"bader_charge_without_and_with_the_hole_e": [-0.71, -1.41], "species'_gain_of_bader_electrons_with_the_hole": 0.38, "correction_for_the_hole's_images_already_included_eV": -0.12}}, {"line": "Pt 4f7/2", "atom": "Pt3", "which_is": "surface Pt bonded to H and 9 Pt, and to Si of the species", "atoms_like_it_with_itself": 1, "bond_lengths_ang": {"H": [1.87], "Pt": "2.74 to 2.97", "species Si": [2.37]}, "height_over_the_clean_face's_outermost_heavy_atom_ang": 0.2, "binding_energy_eV": {"r²SCAN": 71.56, "RPBE": 71.48, "PBEsol": 71.43}, "shifts": [{"from": "the substrate's own line", "eV": {"r²SCAN": 0.5, "RPBE": 0.42, "PBEsol": 0.37}, "initial-state_part_in_r²SCAN_eV": -0.06, "final-state_part_in_r²SCAN_eV": 0.56}], "in_r²SCAN": {"bader_charge_without_and_with_the_hole_e": [-0.47, -0.34], "correction_for_the_hole's_images_already_included_eV": 0.0}}, {"line": "Pt 4f7/2", "atom": "Pt4", "which_is": "surface Pt bonded to H and 9 Pt", "atoms_like_it_with_itself": 2, "bond_lengths_ang": {"H": [1.82], "Pt": "2.74 to 2.90"}, "height_over_the_clean_face's_outermost_heavy_atom_ang": 0.0, "binding_energy_eV": {"r²SCAN": 70.89, "RPBE": 70.86, "PBEsol": 70.85}, "shifts": [{"from": "the substrate's own line", "eV": {"r²SCAN": -0.17, "RPBE": -0.2, "PBEsol": -0.21}, "initial-state_part_in_r²SCAN_eV": -0.4, "final-state_part_in_r²SCAN_eV": 0.23}], "in_r²SCAN": {"bader_charge_without_and_with_the_hole_e": [-0.04, 0.02], "correction_for_the_hole's_images_already_included_eV": 0.0}}], "agreement_of_the_functionals": {"shifts_whose_sign_they_agree_on": 4, "shifts_whose_sign_they_disagree_on": 0, "their_mean_span": "0.13 eV, or 18% of the shifts' mean size"}, "clean_face's_top_atoms'_binding_energies_in_r²SCAN_eV": ["Pt bonded to 9 Pt, 0.0 Å deep: 70.72", "Pt bonded to 12 Pt, 2.3 Å deep: 71.01"], "structure": {"about": "In Å, with z along the outward normal. The atoms with lines are numbered, and the rest of the species and the slab's nearest atoms follow.", "cell_ang": [[11.102, 0.0, 0.0], [-5.551, 9.615, 0.0], [0.0, 0.0, 22.0]], "atoms": ["Si1 0.00 0.00 0.00", "C2 0.12 -1.74 0.69", "Pt3 -0.31 -0.18 -2.34", "Pt4 -1.77 -2.68 -2.55", "H -0.76 -2.34 0.45", "H 0.22 -1.69 1.78", "H 1.00 -2.26 0.29", "C -1.51 0.86 0.70", "H -2.43 0.33 0.46", "H -1.61 1.88 0.31", "H -1.41 0.93 1.79", "C 1.52 0.96 0.53", "H 1.51 1.99 0.17", "H 1.54 0.98 1.62", "H 2.45 0.49 0.18", "H -1.83 -1.07 -1.71", "Pt 2.42 -0.22 -2.59", "Pt 1.02 2.20 -2.59", "Pt -3.15 -5.04 -2.59", "Pt -0.37 -5.04 -2.59", "Pt -1.76 -4.22 -4.87", "Pt -0.38 -1.81 -4.82", "Pt 1.03 -2.65 -2.59", "Pt -4.56 -2.64 -2.60", "Pt -1.77 2.21 -2.59", "Pt -3.15 -1.82 -4.86", "Pt -3.20 -0.20 -2.55", "Pt 0.99 0.56 -4.84", "Pt -1.75 0.56 -4.82", "Pt -1.76 -7.43 -2.60"]}, "run_times": ["the ground state of a slab in VASP, in PBEsol and then RPBE and then r²SCAN (78 atoms): 2,390 s on 16 vCPUs (Intel Xeon).", "a core hole of a slab in VASP, in PBEsol and then RPBE and then r²SCAN, 4 runs (78 atoms): 1,479 to 2,355 s each on 16 vCPUs (AMD EPYC, Intel Xeon)."]}